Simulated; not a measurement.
{"formula": "SrCuAs", "space_group": "P6_3/mmc", "property": "quasiparticle band gap", "method": {"name": "G₀W₀ from HSE06 with the DFT code's correction for the incomplete basis, without phonons or spin–orbit coupling, but for the values that name the coupling", "program": "The DFT code, with the basis correction from", "known_error": "In our tests on 40 compounds of Cu, G₀W₀ from HSE06 with the basis correction and the self-energy's diagonal alone missed 27 measured band gaps by 0.2 eV on average (by 5% in the median) and by 0.9 at worst, and was too wide in 20 and too narrow in 7. It lay from 0.15 eV above to 0.96 eV above the 13 measured optical gaps, which excitons can lower, and differed from them by 14% in the median. Spin–orbit coupling was included in 1 of those tests."}, "notes": ["For the gap with spin–orbit coupling, each band edge is moved as the coupling moves it in r²SCAN."], "structure": {"cell": {"a": 4.248, "c": 8.566}, "sites": [["Sr", "2a", 0, 0, 0], ["Cu", "2c", "1/3", "2/3", 0.25], ["As", "2d", "1/3", "2/3", 0.75]], "relaxed_in": "r²SCAN", "starting_structure": "a calculated one from the Materials Project"}, "values": {"band_gap_eV": 0.84, "gap_type": "indirect", "valence_top_at": "Γ", "conduction_bottom_at": "M", "least_direct_gap_eV": 1.15, "least_direct_gap_at": "Γ", "numerical_error_eV": 0.25, "quasiparticle_weight_at_valence_top": 0.77, "quasiparticle_weight_at_conduction_bottom": 0.78, "gap_between_the_same_states_in_HSE06_eV": 0.54, "gap_between_the_same_states_with_bare_exchange_eV": 6.1, "band_gap_with_spin_orbit_eV": 0.8, "least_direct_gap_with_spin_orbit_eV": 1.11}, "ground_state": {"method": "r²SCAN", "program": "dft", "energy_above_hull_meV_per_atom": 0, "band_gap_eV": 0.11, "magnetic_order": "none"}, "notes_on_the_results": {"notes": ["On 108 k-points, with the screening and the empty bands cut off at 100 eV, G₀W₀'s gap is an unconverged 0.39 eV between the final edge states. Extrapolating the mesh, from 75 and 108 points, changes that by +0.02 eV. The DFT code's own correction for the incomplete basis, taken from two further runs on that finer mesh, one without it and one with it and with the program's own choice of bands and screening cutoff, changes it by +0.43 eV. The numerical error is about ±0.25 eV, mostly from the basis. The basis's share of that error isn't measured for this crystal, but is taken as 40% of the correction, and at least 0.25 eV.", "The compact d levels of Cu converge very slowly with the basis in GW, so where they form a band edge, the gap rests on the DFT code's correction for that basis, and may be off by a few tenths of an eV.", "As is usual, this G₀W₀ takes only the self-energy's diagonal, and linearises the quasiparticle equation. The weights Z are from the runs without the basis correction.", "The DFT code gives the quasiparticle levels and their correction for the basis, and our own scripts extrapolate them in k-points and interpolate them onto a denser mesh of k-points."]}, "run_times": {"this_property": ["G₀W₀@HSE06 quasiparticle energies with their ground state, 2 runs (6 atoms, 348 bands, 100 eV screening cutoff): 22 s (75 k-points) and 32 s (108 k-points) on 16 vCPUs (AMD EPYC).", "r²SCAN single point with band energies (6 atoms, 256 k-points, bands at 20 k-points): 8 s on 4 vCPUs (AMD EPYC).", "G₀W₀@HSE06 quasiparticle energies without the basis correction, with their ground state (6 atoms, 108 k-points, 348 bands, 100 eV screening cutoff): 84 s on 4 vCPUs (Intel Xeon).", "G₀W₀@HSE06 quasiparticle energies with the basis correction, with their ground state (6 atoms, 108 k-points, 233 bands, 100 eV screening cutoff): 1.7 min on 4 vCPUs (Intel Xeon).", "r²SCAN+SOC single point with band energies (6 atoms, 196 k-points, with a search for the band edges over many further k-points): 8 s on 16 vCPUs (AMD EPYC).", "Together these used 30 vCPU-minutes."]}}